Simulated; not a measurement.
{"formula": "Fr3UCl6", "space_group": "P2_1/c", "property": "magnetic ground state among collinear orders", "method": {"name": "r²SCAN+U (U = 1 eV on uranium)", "program": "dft", "known_error": "On oxides and halides of Ce and uranium we have tested it on only two measured magnets, which are too few to give its error."}, "notes": ["The moments are spins alone, and a site's is that within a sphere whose radius is about 0.4 of its atom's shortest bond.", "The values with spin–orbit coupling rest on a further run, with no atom moved and the spins started along c. All the others leave it out. A small change in an actinide's spin doesn't show that the coupling matters little.", "Nearly all the compounds of Fr from which the hull is built are copies of like elements' compounds, so a missing competing phase is likelier than usual.", "The moments on uranium are the spins alone, without the orbital moment, which opposes the spin and is usually as large or larger. The real moments on uranium, and their order, may be quite different, or they may vanish.", "In our tests on UO₂, CeO₂ and CeF₃, the gap in r²SCAN+U was about 1 to 3 eV too narrow (against the measured gaps in Chen and Kaltsoyannis, J. Phys. Chem. C 126, 11426, 2022; Lukens et al., Chemical Science, 2023; and Itoh et al., Journal of Luminescence, 2009).", "With spin–orbit coupling a gap in r²SCAN+U is usually too narrow, so it needn't be nearer the real one than the gap without."], "caution": "Some of these results are doubtful; see the notes after them.", "structure": {"cell": {"a": 8.205, "b": 8.804, "c": 14.062, "beta": 123.65}, "sites": [["Fr", "2a", 0, 0, 0], ["Fr", "4e", 0.2179, 0.0676, 0.7446], ["U", "2d", 0.5, 0, 0.5], ["Cl", "4e", 0.1802, 0.1706, 0.4552], ["Cl", "4e", 0.2673, 0.7397, 0.4299], ["Cl", "4e", 0.3949, 0.0536, 0.2788]], "relaxed_in": "r²SCAN+U (U = 1 eV on uranium)", "starting_structure": "a guess, made by putting other elements into another crystal's structure, with its cell estimated from like compounds, by learned potentials and a fit to DFT's volumes"}, "values": {"magnetic_order": "ferromagnetic", "kind_of_order_is_decided_in_this_method": false, "net_moment_μB_per_formula_unit": 3.0, "magnetisation_T": 0.083, "site_moments_μB": {"U": 2.72}, "with_spin_orbit": {"sizes_of_spin_moments_μB": {"U": 2.61}, "net_spin_moment_μB_per_formula_unit": 2.9}, "without_it_on_the_same_k_points": {"sizes_of_spin_moments_μB": {"U": 2.72}, "net_spin_moment_μB_per_formula_unit": 3.0}, "list_of_orders": [{"order": "spins opposed in all of the U–U pairs at 8.20 Å and none at 8.30 Å", "energy_meV_per_magnetic_atom": -0.3}, {"order": "parallel spins", "energy_meV_per_magnetic_atom": 0}, {"order": "spins opposed in all of the U–U pairs at 8.20 Å and all at 8.30 Å", "energy_meV_per_magnetic_atom": 0.1}, {"order": "spins opposed in all of the U–U pairs at 8.20 Å and half at 8.30 Å", "energy_meV_per_magnetic_atom": 0.1}]}, "ground_state": {"method": "r²SCAN+U", "program": "dft", "energy_above_hull_meV_per_atom": 0}, "notes_on_the_results": {"notes": ["By their coarse meshes of k-points, the list's energies can be several meV off.", "The magnetic order is undecided, since the lowest states are too close to rank with confidence. One of them has opposed spins and no net moment, and the values are for another. The spins lie 8.2 Å or more apart and hardly couple, so they would be paramagnetic at all but the lowest temperatures.", "This is the lowest state found from seven collinear starts. The list's distances and energies, per U, are from rougher runs with fewer k-points, on the structure relaxed from parallel spins. With the full k-points, and relaxed only where that promised a gain, the best other state lies within 0.1 meV per U of it. The list leaves out further states, from +0.1 up.", "The electrons with a U may settle in several states, and this is the lowest that a search found in this cell."]}}